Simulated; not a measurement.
{"step": "HCOO* → CO2* + H*", "face": "Ru(10-15)", "about": "Part of a network of reactions for the thermal atomic layer deposition of Ru on itself. The slab was cut from the crystal at rev-vdW-DF2's lattice (a = 2.711, c = 4.276 Å), and is 7.2 Å thick, with its lowest 50% of atoms held. It has narrow (0001) terraces, between steps of both close-packed sorts. In rev-vdW-DF2's tests of this slab with Cl, CO and an adatom, a finer k-mesh than the energies' moved an energy of adsorption by up to 0.01 eV (0.6%), a wider cell (where the site was the same) by 0.01 eV (0.6%), and more held layers by 0.13 eV (7.0%), where the percentages are of those energies' mean size.", "method": "Plane-wave PAW DFT in our DFT code. rev-vdW-DF2 made the structures and vibrations, from starts that learned potentials proposed, and r²SCAN+rVV10, optB88-vdW and RPBE are single points on those structures. optB88-vdW is close kin to rev-vdW-DF2, so their agreement shows little, and RPBE has no dispersion, so it binds large fragments too weakly. A star marks what is adsorbed. Each fragment is alone in its cell on a clean face, where a film that grows is crowded and rough. Energies are electronic, with no zero-point energy unless they say so. The slab is Ru80, with its lowest 40 atoms held, in a cell of 1.35 nm² by 25 Å, with a dipole correction. Its k-mesh is 2×2 shifted for structures and 3×3 for energies, which are extrapolated from a Gaussian smearing of 0.2 eV. Each energy had a search for lower electronic states. rev-vdW-DF2's also tested for a magnet, and the other methods have spin only where it found one. Wavenumbers are with the slab held still, so by the reduced mass the stretch of a bond to one of its atoms is too low, by up to about half where that atom is much the lighter. Reactants and products are each at their lowest found, and apart, from runs that aren't among those timed here. Atoms count as bonded within 1.22 times the sum of their covalent radii plus 0.1 Å, and hollows of different stacking aren't told apart.", "search": "The learned potential PET-MAD began 18 scans and 40 guesses with the bonds half made, and refined the lowest, which it also tried at 24 other places. Another learned potential climbed from 32 copies of the lowest tops. DFT tried 4 of the lowest paths, and a lower one may exist. Moves between sites and conformers are taken to be faster than the step. One calculator jumped between all these structures, which is the likely cause of any warning on its trajectory's energy.", "known_errors": ["Against 15 barriers of small molecules on Ru, Rh, Ir and NiAl, derived from measurements (three are those of functionals that match molecular beams, one of them RPBE), the mean absolute error was 0.41 eV (46% of the mean size) in rev-vdW-DF2, 0.50 (55%) in r²SCAN+rVV10, 0.35 (39%) in optB88-vdW and 0.16 (18%) in RPBE. On average rev-vdW-DF2 put the 7 from the gas 0.56 eV (77%) too low, the 5 splittings on the surface 0.29 eV (31%) too low and the 3 recombinations 0.28 eV (22%) too high. In rev-vdW-DF2, 29 differences between them of over 0.2 eV (0.87 on average) were 58% off, and 86% had the right sign. So rev-vdW-DF2 missed our pass mark (0.2 eV and 25%, with differences under 50% off and 85% right in sign). RPBE met it. Trends between faces are barely tested. No measured case had a halogen, a precursor or a large ligand, or was on Mo or a silicide.", "A random 162 steps were searched again on PET-MAD alone, about three times as hard and from another seed. In rev-vdW-DF2 its top was over 0.1 eV lower (about 14% of a typical barrier) in 24, and that much higher in 11. Only 10 of the lower ones were converged saddles that lead to the products, and those were at most 0.5 eV lower.", "As a test of the program alone, VASP made r²SCAN+rVV10 single points on the same structures for 1099 steps of smaller fragments without spin. Its barriers differed from our DFT code's by a mean 0.004 eV (0.6% of their mean size), and by at most 0.03."], "outcome": "The top is a saddle that was converged on DFT's forces, with a negative curvature along its mode. DFT relaxations from its two sides gave the structures before and after it. Those could stop at 0.05 eV/Å, so either may be a shelf and no true minimum.", "top_above_the_reactants_eV": {"rev-vdW-DF2": 1.09, "r²SCAN+rVV10": 1.04, "optB88-vdW": 1.22, "RPBE": 1.3, "range": "0.26 eV, 22% of their mean size (0.18 eV without RPBE)"}, "reaction_energy_eV": {"rev-vdW-DF2": 0.1, "r²SCAN+rVV10": -0.01, "optB88-vdW": 0.21, "RPBE": 0.5, "range": "0.51 eV, 249% of their mean size (0.22 eV without RPBE)", "signs": "too near zero to tell"}, "rates": {"about": "By transition-state theory, at kT/h over the highest in free energy of the top and the two sides, with no tunnelling, diffusion or count of equivalent paths. Where two fragments meet, a constant is per site, and is to be multiplied by both coverages. The adsorbate's atoms vibrate harmonically on a rigid slab, with imaginary modes and those under 50 cm⁻¹ raised to that, which understates the entropy of what is loosely bound.", "°C": [200, 300, 400], "forward": {"rev-vdW-DF2_zero_point_change_to_the_top_eV": -0.18, "rev-vdW-DF2_prefactor_over_the_top_at_300_°C_per_s": "2.4e+12", "log10_rate_constant_per_s": {"rev-vdW-DF2": [2.6, 4.4, 5.6], "r²SCAN+rVV10": [3.2, 4.8, 6.0], "optB88-vdW": [1.2, 3.2, 4.6], "RPBE": [0.4, 2.5, 4.0], "range": [2.8, 2.3, 2.0], "range_without_RPBE": [2.0, 1.6, 1.4]}}, "backward": {"rev-vdW-DF2_zero_point_change_to_the_top_eV": -0.01, "rev-vdW-DF2_prefactor_over_the_top_at_300_°C_per_s": "7.2e+12", "log10_rate_constant_per_s": {"rev-vdW-DF2": [2.4, 4.3, 5.6], "r²SCAN+rVV10": [1.8, 3.7, 5.1], "optB88-vdW": [2.2, 4.1, 5.4], "RPBE": [4.4, 5.9, 7.0], "range": [2.6, 2.2, 1.9], "range_without_RPBE": [0.6, 0.6, 0.5]}}}, "in_rev-vdW-DF2": {"apart": {"HCOO*": "O to 1 Ru (×2)", "H*": "H to 2 Ru", "CO2*": "O to 1 Ru; C to 1 Ru; O to 2 Ru"}, "along_the_path": {"before": {"eV_against_the_top_on_the_structures_mesh": -0.89, "parting_C2–H3_Å": 1.11, "bonded": "O to 1 Ru (×2)"}, "top": {"eV_against_the_top_on_the_structures_mesh": 0.0, "parting_C2–H3_Å": 1.54, "bonded": "O to 1 Ru (×2); C to 3 Ru; H to 1 Ru"}, "after": {"eV_against_the_top_on_the_structures_mesh": -0.52, "parting_C2–H3_Å": 3.01, "bonded": "O to 1 Ru (×2); C to 3 Ru; H to 3 Ru"}}, "at_the_top": {"bonds_to_the_slab_Å": {"O1–Ru(s)": [2.1], "C2–Ru(s)": [2.18, 2.37, 2.37], "H3–Ru(s)": [1.7], "O4–Ru(s)": [2.1]}, "own_bonds_Å": {"O1–C2": 1.29, "C2–O4": 1.29}, "bader_charge_e": -0.86, "bader_charges_e": {"O1": -1.04, "C2": 1.28, "H3": -0.05, "O4": -1.04}, "work_function_eV": {"clean": 4.87, "with_it": 5.21}, "d_band_centre_of_the_bonded_atoms_when_clean_eV": -1.42, "largest_move_of_a_slab_atom_Å": 0.1, "wavenumbers_cm-1": "673i 135 160 231 315 336 544 628 684 1064 1351 1713", "structure_Å": "O1 0.00 0.00 1.84; C2 0.46 -1.10 1.35; H3 1.93 -0.94 0.91; O4 0.25 -2.27 1.84; Ru(s) -1.02 0.18 0.01; Ru(s) 1.29 -1.01 -0.67; Ru(s) -0.71 -2.67 0.01"}}, "run_times": ["a search for a fragment's poses with the learned potential PET-MAD (84 atoms): 513 s on 16 vCPUs (Intel Xeon).", "a search for a step's saddles with the learned potential PET-MAD (84 atoms): 552 s on 16 vCPUs (Intel Xeon).", "rev-vdW-DF2 search for a saddle and its ends in our DFT code, with the learned potential PET-MAD choosing the steps, 2 runs (84 atoms): 866 to 1,074 s each on 16 vCPUs (AMD EPYC).", "rev-vdW-DF2 relaxation of a slab in our DFT code (80 atoms): 45 s on 16 vCPUs (AMD EPYC).", "rev-vdW-DF2 single point on a slab in our DFT code, with a search for lower electronic states, 3 runs (80 to 84 atoms): 31 to 453 s each on 16 vCPUs (AMD EPYC).", "r²SCAN+rVV10 single point on a slab in our DFT code, with a search for lower electronic states, 2 runs (80 to 84 atoms): 170 to 396 s each on 16 vCPUs (AMD EPYC).", "optB88-vdW single point on a slab in our DFT code, with a search for lower electronic states, 2 runs (80 to 84 atoms): 45 to 93 s each on 16 vCPUs (AMD EPYC).", "RPBE single point on a slab in our DFT code, with a search for lower electronic states, 2 runs (80 to 84 atoms): 39 to 215 s each on 16 vCPUs (AMD EPYC, Intel Xeon).", "searches for saddles and their ends with a learned potential, and not DFT (84 atoms): 28 s on one shared H100.", "rev-vdW-DF2 force constants of an adsorbate by finite differences in our DFT code (84 atoms): 1,107 s on 16 vCPUs (Intel Xeon)."]}